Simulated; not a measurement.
{"formula": "Y5Mg4Zr", "space_group": "P4/mmm", "property": "orbital make-up of the electronic states", "method": {"name": "r²SCAN, with Löwdin's projections of the states", "program": "our DFT code", "known_error": "In our tests on 61 crystals, our DFT code and VASP agreed within 0.05 eV on a centre and 1 point on a share nine times in ten, but another choice of orbitals often changes a share by 10 to 60% of itself, and typically moves a centre by 0.1 eV, or by 0.3 for an early metal's d and 0.7 for a metal's p."}, "notes": ["Our DFT code projects the states on free atoms' orbitals, made orthogonal by Löwdin's method, and our own script averages over energy, so counts and shares are approximate.", "A shell's centre is the mean energy of the middle 80% of its filled states, over all its element's atoms, and its marks are the means around their 10% and 90% points. Its count includes its share of the bonds, so a formally empty shell has one too.", "Energies are from the Fermi level, and states are counted down to −17 eV. A shell may have gaps between its marks, so its centre is a mean and needn't be a level. Weight in a distant band can pull a mark far out, and the centre too.", "Densities of states are of both spins, and are converged to about 5%, except beside narrow peaks and in dips. Those at the Fermi level are averaged over about 0.1 eV, so beside a steep edge they take in its tail.", "The rest of the states lies in shells that aren't named, such as most elements' outer s, or in no orbital, as between the atoms. Most metals' empty p shells aren't projected on, so their neighbours' counts and shares take in part of that weight.", "The d shell of Y is wide enough to take in part of the neighbours' states, so its weight in the filled states and at the Fermi level can be too high.", "The remaining notes are on the crystal's structure and ground state.", "r²SCAN can give a metal moments that are too large, or that the real one lacks, and can choose the wrong order."], "structure": {"cell": {"a": 3.672, "c": 20.656}, "sites": [["Y", "1a", 0, 0, 0], ["Y", "2g", 0, 0, 0.1941], ["Y", "2g", 0, 0, 0.3964], ["Mg", "2h", 0.5, 0.5, 0.0973], ["Mg", "2h", 0.5, 0.5, 0.2934], ["Zr", "1d", 0.5, 0.5, 0.5]], "relaxed_in": "r²SCAN", "starting_structure": "a calculated one from the Alexandria database"}, "values": {"filled_shells": {"Y 4d": {"electrons_per_atom": 2.4, "centre_eV": -1.07, "lower_mark_eV": -2.6, "upper_mark_eV": -0.2}, "Zr 4d": {"electrons_per_atom": 3.1, "centre_eV": -0.93, "lower_mark_eV": -1.9, "upper_mark_eV": -0.3}}, "states_at_the_fermi_level_per_eV_per_atom": 0.79, "mean_states_per_eV_per_atom_in_ranges_from_the_fermi_level": {"−1.5 to 0 eV": 0.96, "−0.3 to 0 eV": 1.09, "0 to 0.3 eV": 0.86, "0 to 1.5 eV": 0.86}, "shares_at_the_fermi_level_percent": {"Y 4d": 64, "Zr 4d": 8, "the rest": 28}, "states_at_the_fermi_level_per_eV_per_atom_of_its_element": {"Y 4d": 1.01, "Zr 4d": 0.66}}, "ground_state": {"method": "r²SCAN", "program": "our DFT code", "energy_above_hull_meV_per_atom": 40, "magnetic_order": "ferrimagnetic"}, "notes_on_the_results": {"notes": ["Within 1.5 eV of the Fermi level the density of states, per eV and atom and averaged over about 0.1 eV, is highest (1.33) at the upper end of that range. Within 1.5 eV of the Fermi level it is lowest (0.63) at the lower end of that range."]}, "run_times": {"this_property": ["Our DFT code, r²SCAN single point with density of states (20 atoms, 7×7×7 k-mesh, 13×13×13 k-mesh for the density of states, spin-polarised): 5.5 min on 16 vCPUs (AMD EPYC)."]}}